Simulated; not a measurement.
{"formula": "Cs2TlNiOF5", "space_group": "I4mm", "property": "magnetic ground state among collinear orders", "method": {"name": "r²SCAN+U (U = 2.4 eV on Ni)", "program": "dft", "known_error": "On oxides and halides with a U in our tests, it told rightly whether a magnet has a net moment or is an antiferromagnet in 158 of 184, missed measured ordered moments by 0.3 μB on average, and gave an order to 10 of 11 that really have none. Its competing phases and elements may have used any of our builds. Put on one zero, their energies agreed within 0.13 meV per atom in nine of ten, but about one magnetic run in fifty ended in another state."}, "notes": ["The moments are spins alone, and a site's is that within a sphere whose radius is about 0.4 of its atom's shortest bond.", "The values with spin–orbit coupling rest on a further run, with no atom moved and the spins started along c. All the others leave it out.", "In our tests on five chlorides and bromides, the gap in r²SCAN with a U was up to 1.5 eV too narrow. We have tested no fluoride, whose gap may be several eV too narrow."], "caution": "Some of these results are doubtful; see the notes after them.", "values": {"magnetic_order": "antiferromagnetic", "kind_of_order_is_decided_in_this_method": true, "net_moment_μB_per_formula_unit": 0.0, "site_moments_μB": {"Ni": [1.71, -1.71]}, "with_spin_orbit": {"sizes_of_spin_moments_μB": {"Ni": 1.71}}, "without_it_on_the_same_k_points": {"sizes_of_spin_moments_μB": {"Ni": 1.71}}, "list_of_orders": [{"order": "the ground state's order (spins opposed in none of the Ni–Ni pairs at 6.22 Å and all at 6.25 Å)", "energy_meV_per_magnetic_atom": -12.5}, {"order": "spins opposed in half of the Ni–Ni pairs at 6.22 Å and half at 6.25 Å", "energy_meV_per_magnetic_atom": -6.7}, {"order": "spins opposed in all of the Ni–Ni pairs at 6.22 Å and half at 6.25 Å", "energy_meV_per_magnetic_atom": -6.6}, {"order": "parallel spins", "energy_meV_per_magnetic_atom": 0}]}, "structure": {"cell": {"a": 6.222, "c": 8.889}, "sites": [["Cs", "4b", 0, 0.5, 0], ["Tl", "2a", 0, 0, 0.2283], ["Ni", "2a", 0, 0, 0.7828], ["O", "2a", 0, 0, 0.0066], ["F", "2a", 0, 0, 0.4596], ["F", "8c", 0.2263, 0.2263, 0.7533]], "relaxed_in": "r²SCAN+U (U = 2.4 eV on Ni)", "starting_structure": "a calculated one from the Alexandria database"}, "ground_state": {"method": "r²SCAN+U", "program": "dft", "energy_above_hull_meV_per_atom": 108}, "notes_on_the_results": {"notes": ["By their coarse meshes of k-points, the list's energies can be several meV off.", "Spins are parallel out to 6.22 Å, and opposed in all of the Ni–Ni pairs at 6.25 Å and in none at 8.80 Å. The spins form alternating (001) layers, 4.4 Å apart. With its spins parallel, the net moment is 2.00 μB per formula unit, which counts the spin outside the spheres too.", "This is the lowest state found from five collinear starts. The list's distances and energies, per Ni, are from rougher runs with fewer k-points, on the structure relaxed from parallel spins. With the full k-points, and relaxed only where that promised a gain, this state lies 12.5 meV per Ni below parallel spins. Relaxing this order promised next to no gain, so its structure is the one to which the parallel start relaxed. The list leaves out the state without moments, which lies at +2063."]}}